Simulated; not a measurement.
{"formula": "LiSr2SiO4F", "space_group": "P2_1/m", "property": "electronic permittivity and Born charges", "method": {"name": "HSE06 perturbation theory, with the ions held, on the structure from r²SCAN", "program": "dft", "known_error": "In our tests of HSE06 on 19 crystals without moments, the electronic permittivity was typically 2% from the measured one, and at worst 35% too low."}, "notes": ["The indices and the reflectance, at normal incidence, hold well below the gap and above the vibrations, and the polarisability is by Clausius and Mossotti's relation. A single permittivity is a mean over directions, and the single index and the reflectance follow from the mean electronic permittivity. The principal indices are listed lowest first, and the birefringence is their spread.", "Tensors have x along a and y in the plane of a and b, and a Born tensor is that of the atom at its site's listed position, with a row for each direction of the field. An element's sites are numbered in the structure's order.", "The structure's stability wasn't tested in HSE06.", "The remaining notes are on the crystal's structure and ground state.", "The gap in r²SCAN is typically 20 to 30% too narrow, by our tests."], "structure": {"cell": {"a": 6.547, "b": 5.402, "c": 6.936, "beta": 112.52}, "sites": [["Li", "2e", 0.148, 0.25, 0.8813], ["Sr", "2e", 0.1601, 0.25, 0.3732], ["Sr", "2e", 0.6355, 0.25, 0.8996], ["Si", "2e", 0.6546, 0.25, 0.3347], ["O", "2e", 0.4032, 0.25, 0.1563], ["O", "2e", 0.6601, 0.25, 0.5693], ["O", "4f", 0.2233, 0.5069, 0.7115], ["F", "2a", 0, 0, 0]], "relaxed_in": "r²SCAN", "starting_structure": "a calculated one from the Materials Project"}, "values": {"electronic_permittivity": 2.81, "refractive_index": 1.68, "principal_refractive_indices": [1.664, 1.669, 1.699], "birefringence": 0.035, "reflectance_below_the_gap": 0.064, "electronic_polarisability_Å3_per_formula_unit": 10.2, "electronic_permittivity_tensor": [[2.8, 0, -0.05], [0, 2.78, 0], [-0.05, 0, 2.85]], "born_charges_e": [{"site": "Li", "mean": 1.13, "tensor": [[1.1, 0, -0.06], [0, 1.14, 0], [-0.03, 0, 1.14]]}, {"site": "Sr1", "mean": 2.47, "tensor": [[2.64, 0, -0.02], [0, 2.37, 0], [-0.03, 0, 2.4]]}, {"site": "Sr2", "mean": 2.52, "tensor": [[2.34, 0, -0.17], [0, 2.49, 0], [-0.17, 0, 2.74]]}, {"site": "Si", "mean": 2.71, "tensor": [[2.62, 0, -0.18], [0, 2.67, 0], [-0.11, 0, 2.85]]}, {"site": "O1", "mean": -1.88, "tensor": [[-1.97, 0, -0.14], [0, -1.71, 0], [-0.18, 0, -1.97]]}, {"site": "O2", "mean": -1.91, "tensor": [[-1.67, 0, 0.49], [0, -1.6, 0], [0.51, 0, -2.46]]}, {"site": "O3", "mean": -1.87, "tensor": [[-1.81, -0.2, 0.06], [-0.19, -2.09, 0.02], [0.05, 0.02, -1.71]]}, {"site": "F", "mean": -1.29, "tensor": [[-1.43, 0.11, -0.04], [0.13, -1.17, -0.09], [-0.06, -0.05, -1.29]]}]}, "ground_state": {"method": "r²SCAN", "program": "dft", "energy_above_hull_meV_per_atom": 5, "magnetic_order": "none"}, "run_times": {"this_property": ["HSE06 single point (18 atoms, 18 k-points): 12 s on 16 vCPUs (AMD EPYC).", "HSE06 DFPT permittivity and Born charges with their ground state (18 atoms, 18 k-points, further k-points of its own for the field's response): 61 s on 16 vCPUs (AMD EPYC).", "Together these used 19 vCPU-minutes."]}}